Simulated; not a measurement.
{"formula": "BiFeO4", "space_group": "I4_1/a", "property": "effective masses", "method": {"name": "r²SCAN+U without spin–orbit coupling or phonons, as the bare bands' conductivity masses, averaged over each edge's carriers at 300 K", "program": "The DFT code and BoltzTraP2 26.3.1"}, "notes": ["A carrier's mass is the harmonic mean over directions.", "The distance to the next band is the least at one k-point, among the states within 0.1 eV of the edge.", "Spin–orbit coupling on its heavy atoms can change the masses markedly.", "The moments are held in their order, which a real crystal may have lost at 300 K. Another order, even of nearly the same energy, can halve or double a heavy mass.", "These masses can depend strongly on the U, and with the same U two codes differed by a quarter in one of our tests. Real carriers in such a crystal may hop as small polarons, which are left out.", "Coordinates of k are in the reciprocal axes of the conventional cell.", "The remaining notes are on the crystal's structure and ground state.", "In our tests on oxides, the gap in r²SCAN with a U missed measured ones by 0.5 eV on average, and was about as often too wide as too narrow.", "r²SCAN+U can choose the wrong magnetic order, or give one to a crystal that really has none."], "caution": "Some of these results are doubtful; see the notes after them.", "values": {"electron_mass_mₑ": 0.2, "electron_masses_by_direction_mₑ": {"in the ab plane": 0.26, "along c": 0.13}, "electron_density_of_states_mass_mₑ": 0.19, "effective_density_of_conduction_states_at_300_K_per_cm3": 2e+18, "conduction_bottom_at": "Γ", "distance_to_the_next_conduction_band_of_its_spin_eV": 1.56, "hole_mass_mₑ": 5.6, "hole_masses_by_direction_mₑ": {"in the ab plane": 10, "along c": 2.9}, "hole_density_of_states_mass_mₑ": 12, "effective_density_of_valence_states_at_300_K_per_cm3": 1.1e+21, "valence_top_at": "near k = (0.16, 0.24, 0)", "distance_to_the_next_valence_band_of_its_spin_eV": 0.16}, "structure": {"origin_choice": 2, "cell": {"a": 5.026, "c": 10.91}, "sites": [["Bi", "4a", 0, 0.25, 0.125], ["Fe", "4b", 0, 0.25, 0.625], ["O", "16f", 0.2024, 0.014, 0.2911]], "relaxed_in": "r²SCAN+U (U = 2.5 eV on Fe)", "starting_structure": "a calculated one from the Alexandria database"}, "ground_state": {"method": "r²SCAN+U", "program": "dft", "energy_above_hull_meV_per_atom": 126, "magnetic_order": "antiferromagnetic"}, "notes_on_the_results": {"notes": ["The gap of these bands, 0.24 eV, is well under HSE06's, 0.99, but HSE06 can overstate the gaps of such compounds, so either may be the nearer.", "The real crystal may be a metal, without these band edges.", "The remaining notes are on the crystal's structure and ground state.", "Another structure of this formula, one built by analogy with a form of FeSbO₄, in space group Cmmm, lies 85 meV per atom below the crystal."], "on_the_method": {"known_error": "We have no test on magnets or on bands as narrow as its holes', whose masses depend strongly on the functional and the U, and whose real carriers often hop as small polarons."}}, "run_times": {"this_property": ["r²SCAN+U single point with band energies, 6 runs (12 atoms, 288 k-points, spin-polarised): from 18 s (bands at 67 k-points) to 41 s (bands at 320 k-points) on 16 vCPUs (AMD EPYC), summing to 2.8 min.", "r²SCAN+U single point with band energies (12 atoms, 288 k-points, bands at 1 k-point, spin-polarised): 26 s on 4 vCPUs (AMD EPYC).", "BoltzTraP2, band interpolation and Boltzmann transport (12 atoms, 10 bands, 531 irreducible k-points): 45 s on 4 vCPUs (AMD EPYC).", "Together these used 50 vCPU-minutes."]}}